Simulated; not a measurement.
{"formula": "CrNi9Cu2", "space_group": "P4/mmm", "property": "Bader charges", "method": {"name": "r²SCAN, with Bader's analysis of the density", "program": "our DFT code", "known_error": "In our tests on over 100 crystals, our DFT code's and VASP's mean charges of an element differed by 0.01 e in the median, and by about 0.3 e at most, in perchlorates, where our DFT code's match a calculation with all the electrons."}, "notes": ["Sites are numbered by element in the order of the structure's list, and are given only where an element's atoms differ by 0.05 e or more.", "A Bader charge is not an oxidation state: in a salt it's usually smaller, and in an alloy it also counts how the atoms share the space.", "Our own script averages the atoms' charges, and gives any maximum of the density on a bond between two like atoms of a non-metal or metalloid to those atoms.", "Electrons between the atoms, as in an electride, count as an atom's unless the density has a maximum there.", "The remaining notes are on the crystal's structure and ground state.", "r²SCAN puts the magnetic metals Cr, Fe and Co too low in energy beside many of their compounds, so one that has been made can seem unstable, most of all where that element is among its competing phases.", "r²SCAN can give a metal moments that are too large, or that the real one lacks, and can choose the wrong order."], "caution": "The crystal's structure or ground state is in some doubt; see the notes after the results.", "values": {"mean_charges_e": {"Cr": 0.87, "Ni": -0.1, "Cu": 0.04}, "charges_of_unlike_sites_e": {"Ni1": -0.25, "Ni2": -0.02, "Ni3": -0.02, "Ni4": -0.15}, "mean_basin_volumes_Å3": {"Cr": 9.5, "Ni": 11.0, "Cu": 10.5}}, "structure": {"cell": {"a": 3.503, "c": 10.525}, "sites": [["Cr", "1a", 0, 0, 0], ["Ni", "1c", 0.5, 0.5, 0], ["Ni", "2e", 0, 0.5, 0.5], ["Ni", "2h", 0.5, 0.5, 0.334], ["Ni", "4i", 0, 0.5, 0.1674], ["Cu", "2g", 0, 0, 0.3348]], "relaxed_in": "r²SCAN", "starting_structure": "a calculated one from the Alexandria database"}, "ground_state": {"method": "r²SCAN", "program": "our DFT code", "energy_above_hull_meV_per_atom": 41, "magnetic_order": "ferromagnetic", "kind_of_order_is_decided_in_this_method": false}, "notes_on_the_results": {"notes": ["The remaining notes are on the crystal's structure and ground state.", "The magnetic order is undecided, since the lowest states are too close to rank with confidence."]}, "run_times": {"this_property": ["Our DFT code, r²SCAN single point with Bader charges (12 atoms, 800 k-points, spin-polarised): 48 s on 16 vCPUs (AMD EPYC)."]}}